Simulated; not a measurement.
{"material": "amorphous SiO₂/largely crystalline HfO₂ with an oxide layer of Cs, at 3.6×10¹⁴ cations/cm²", "family": "thinner and thicker dipole layers between amorphous silica and largely crystalline hafnia", "design": {"dopant": "Cs", "codopant": null, "share": 50, "cations": 4}, "added_cations_1e14_per_cm2": {"Cs": 3.63}, "method": "Learned potentials made this structure. NEP89 quenched the two films, and PET-MAD relaxed them, and then, with every mass set to 25 u, melted the middle of the stack at 5000 K, held it at 3200 K for 4.5 ps, cooled it to 1400 K in 9 ps and then to 100 K, and relaxed it. r²SCAN at 500 eV (PAW, Γ point, dipole correction) then relaxed it for up to 12 steps, towards 0.12 eV/Å. Atoms tagged 0 stayed where the potentials put them, and those tagged 2 moved as one body. The undoped stacks' and crystalline oxides' values were calculated beforehand in the DFT code, with the same PAW files. A threshold shift is the vacuum step of a blank, which is the same stack with a layer of HfO₂, less this stack's. The blank's layer has as many cations as this one. What HSE06 adds to the blank is taken from a blank with eight. No cell was tested for whether bonds still join the silica to the hafnia.", "check_against_measurements": "At this dose the method failed its check. With La, Al and Y, mean shifts from the blank were 0.165 V off, where predicting no shift gives 0.166, though the three came out in the measured order. From the stack with no layer, which wasn't the check's zero, they were 0.05 V off. The measured values were interpolated or scaled from other doses, and the other elements and quantities are unchecked at this one. No measured shift was compared for Cs.", "limits": "There is no silicon channel, gate metal or fixed charge, and the layer was put at the interface by hand. The potentials have no explicit long-range electrostatics. PET-MAD's energies favour large dipoles more than r²SCAN's do, so it probably exaggerates differences between layers. The slab's free faces can set its gap. The melt's height is fixed by an assumed volume for each oxide, which the added thickness mostly repeats.", "note": "This is one small glass. Its step scatters from glass to glass by 0.6 to 1.2 V, depending on the layer, so only the mean of many is a prediction. A state's shares are as the DFT code divides it among the atoms, and another division would give other shares.", "zero_of_the_shifts": "The blank only adds HfO₂ to HfO₂, which should shift nothing, yet its vacuum step lies 0.21 ± 0.05 V from that of the stack with no layer, for an unknown cause. So the zero of these shifts is unsure by about that much, and those from the blank were mostly more negative than the measured ones.", "threshold_shift_of_all_cells_V": {"mean": -1.535, "standard_error": 0.116, "cells": 126, "mean_from_the_stack_with_no_layer": -1.317}, "r2SCAN": {"vacuum_step_hafnia_less_silica_eV": 1.531, "slab_gap_eV": 2.745, "highest_filled_state_shares": {"Si": 0.0, "O": 0.95, "Hf": 0.04, "Cs": 0.0}, "lowest_empty_state_shares": {"Si": 0.26, "O": 0.71, "Hf": 0.0, "Cs": 0.03}, "threshold_shift_V": -2.932, "largest_force_left_eV_per_angstrom": 0.107, "dopants": {"Cs": {"effective_coordination_number": 5.72, "oxygen_bond_angstrom": 3.074, "share_of_its_oxygens_on_Si": 0.57, "share_of_its_oxygens_on_Hf": 0.52}}, "Si_O_Si_bridges": 46, "oxygens_on_one_Si": 4, "O_O_bonds": 0}, "structure_from_the_learned_potentials": {"cell_angstrom": [10.5, 10.5, 29.0], "elements": "Si O O Si Si Si Si O O Si Si O Si O O O O O O Si O O Si O O O O Si O Si O Si O O O O O O Si O O O Si O Si O Si Si O Si O Si Si O O Si O O O O O O O Si O Si O O O O O O O O O Hf Hf Hf O O O Hf O Hf O Hf O Hf Hf Hf O O O Hf O O Hf Hf O O Hf Hf O O O Hf O O Hf O O Hf O O O O O Hf Hf O O Hf O O Hf O O Hf Hf O O O O O O O O O O O Hf O O O Cs Cs O Cs O Cs", "tags": "000110000011010101110110011001011111011101001111100011011110010010101010121212222212222122112112112121211122111211212122112212222111211211211122111111", "positions_angstrom": [[0.76, 0.581, 6.178], [4.452, 4.374, 8.344], [8.65, 3.185, 7.067], [3.539, 3.659, 13.5], [9.45, 3.294, 10.445], [4.683, 7.5, 6.877], [5.706, 1.906, 6.27], [0.191, 9.733, 6.884], [2.17, 0.05, 5.525], [8.631, 1.666, 6.478], [6.528, 6.912, 10.819], [5.076, 6.597, 10.204], [9.533, 9.768, 8.027], [0.33, 3.072, 14.238], [4.379, 6.017, 6.264], [9.887, 3.922, 11.899], [1.183, 1.844, 7.103], [1.708, 1.061, 11.148], [8.05, 2.518, 10.785], [8.229, 1.417, 11.988], [5.341, 3.475, 6.006], [5.708, 10.146, 9.652], [5.701, 5.979, 13.347], [3.704, 10.429, 7.78], [3.813, 7.754, 8.233], [4.667, 9.702, 12.123], [2.22, 4.675, 13.356], [9.352, 4.511, 7.671], [2.787, 3.875, 6.367], [1.556, 4.03, 14.78], [4.206, 8.718, 5.887], [9.457, 3.572, 13.49], [10.366, 10.009, 9.478], [8.89, 4.821, 14.295], [8.445, 2.263, 13.366], [6.943, 0.461, 11.969], [7.197, 1.58, 5.728], [6.797, 8.441, 11.291], [3.207, 4.34, 9.428], [6.76, 5.922, 12.074], [8.646, 0.603, 7.72], [3.309, 3.654, 10.886], [1.56, 3.396, 7.314], [2.054, 3.38, 8.86], [3.651, 7.131, 9.699], [2.975, 3.159, 14.987], [3.659, 8.413, 12.362], [3.058, 2.03, 11.166], [3.083, 8.116, 10.825], [7.62, 7.162, 8.026], [9.89, 1.242, 5.485], [4.726, 0.668, 8.81], [6.009, 9.853, 11.234], [3.54, 2.18, 12.724], [8.622, 8.436, 8.023], [0.207, 0.733, 10.523], [7.506, 6.686, 9.57], [3.985, 1.402, 10.025], [4.902, 4.522, 13.433], [9.582, 4.357, 9.267], [0.354, 4.46, 7.035], [2.427, 8.666, 13.28], [4.675, 0.869, 5.55], [4.265, 4.461, 6.719], [9.632, 0.562, 11.764], [3.661, 10.243, 6.155], [2.655, 5.85, 9.632], [8.454, 5.859, 7.442], [4.614, 7.151, 12.908], [5.608, 1.663, 7.887], [10.378, 2.13, 9.819], [6.298, 7.531, 7.139], [10.025, 5.073, 19.793], [6.452, 1.49, 23.513], [9.984, 8.298, 19.73], [5.014, 1.489, 21.987], [5.798, 5.05, 18.19], [10.27, 4.984, 21.983], [6.126, 10.238, 21.7], [8.897, 4.983, 23.451], [3.6, 6.744, 21.508], [10.264, 1.488, 21.984], [9.99, 10.299, 17.936], [5.012, 8.49, 21.993], [3.598, 10.242, 21.505], [7.599, 10.237, 23.085], [8.858, 3.229, 21.5], [3.216, 6.755, 19.458], [7.602, 6.736, 23.086], [7.603, 3.234, 23.083], [1.908, 3.121, 17.812], [9.903, 3.178, 17.872], [3.641, 8.494, 23.465], [0.741, 4.882, 18.01], [7.289, 9.811, 17.642], [8.852, 6.739, 21.501], [3.549, 10.331, 19.325], [8.404, 10.256, 19.215], [1.2, 8.489, 23.512], [10.0, 1.542, 19.914], [2.349, 6.739, 23.09], [8.619, 3.17, 19.417], [6.135, 3.237, 21.692], [7.542, 1.584, 19.149], [1.964, 10.359, 17.769], [3.426, 3.18, 19.342], [0.886, 3.236, 21.692], [6.458, 4.985, 23.513], [0.771, 1.513, 18.354], [4.552, 9.766, 17.681], [4.575, 6.714, 17.96], [2.351, 3.236, 23.086], [7.138, 4.217, 16.763], [4.714, 5.014, 19.926], [0.878, 6.738, 21.699], [4.766, 8.511, 19.909], [0.876, 10.24, 21.699], [8.584, 6.644, 19.303], [2.347, 10.24, 23.089], [8.893, 8.489, 23.456], [7.433, 4.897, 19.439], [5.964, 8.456, 18.237], [3.642, 1.489, 23.462], [3.608, 3.235, 21.504], [8.021, 5.676, 15.994], [6.127, 6.74, 21.702], [1.206, 4.986, 23.512], [10.263, 8.489, 21.985], [5.018, 4.986, 21.988], [6.459, 6.301, 14.712], [7.46, 8.348, 19.673], [2.26, 8.63, 19.737], [8.849, 10.239, 21.498], [2.231, 4.974, 19.46], [4.639, 3.533, 17.794], [6.453, 8.488, 23.515], [2.203, 1.475, 19.717], [7.074, 6.779, 17.546], [1.2, 1.492, 23.514], [4.687, 1.484, 19.836], [0.867, 8.721, 18.366], [1.609, 6.905, 17.937], [3.646, 4.988, 23.457], [8.892, 1.483, 23.458], [6.044, 1.491, 16.27], [3.215, 7.157, 15.563], [9.499, 6.134, 17.429], [1.5, 0.38, 14.643], [1.127, 5.017, 15.918], [0.255, 6.952, 11.788]]}, "structure_after_r2SCAN": {"cell_angstrom": [10.5, 10.5, 29.0], "elements": "Si O O Si Si Si Si O O Si Si O Si O O O O O O Si O O Si O O O O Si O Si O Si O O O O O O Si O O O Si O Si O Si Si O Si O Si Si O O Si O O O O O O O Si O Si O O O O O O O O O Hf Hf Hf O O O Hf O Hf O Hf O Hf Hf Hf O O O Hf O O Hf Hf O O Hf Hf O O O Hf O O Hf O O Hf O O O O O Hf Hf O O Hf O O Hf O O Hf Hf O O O O O O O O O O O Hf O O O Cs Cs O Cs O Cs", "tags": "000110000011010101110110011001011111011101001111100011011110010010101010121212222212222122112112112121211122111211212122112212222111211211211122111111", "positions_angstrom": [[0.76, 0.581, 6.178], [4.452, 4.374, 8.344], [8.65, 3.185, 7.067], [3.402, 3.627, 13.488], [9.412, 3.263, 10.427], [4.683, 7.5, 6.877], [5.706, 1.906, 6.27], [0.191, 9.733, 6.884], [2.17, 0.05, 5.525], [8.631, 1.666, 6.478], [6.447, 6.863, 10.798], [5.004, 6.542, 10.171], [9.533, 9.768, 8.027], [0.228, 2.816, 14.159], [4.379, 6.017, 6.264], [9.8, 3.844, 11.903], [1.183, 1.844, 7.103], [1.694, 1.047, 11.074], [8.005, 2.469, 10.691], [8.157, 1.36, 11.899], [5.341, 3.475, 6.006], [5.663, 10.096, 9.618], [5.54, 5.957, 13.302], [3.704, 10.429, 7.78], [3.813, 7.754, 8.233], [4.582, 9.678, 12.092], [2.022, 4.554, 13.345], [9.352, 4.511, 7.671], [2.787, 3.875, 6.367], [1.388, 3.818, 14.762], [4.206, 8.718, 5.887], [9.352, 3.412, 13.485], [10.376, 9.997, 9.441], [8.735, 4.621, 14.301], [8.309, 2.155, 13.296], [6.871, 0.412, 11.893], [7.197, 1.58, 5.728], [6.703, 8.387, 11.274], [3.201, 4.344, 9.43], [6.635, 5.875, 12.05], [8.646, 0.603, 7.72], [3.305, 3.649, 10.876], [1.56, 3.396, 7.314], [2.054, 3.38, 8.86], [3.59, 7.119, 9.687], [2.898, 3.125, 14.982], [3.543, 8.409, 12.334], [3.032, 2.018, 11.15], [3.01, 8.118, 10.778], [7.62, 7.162, 8.026], [9.89, 1.242, 5.485], [4.726, 0.668, 8.81], [5.928, 9.801, 11.212], [3.464, 2.155, 12.711], [8.622, 8.436, 8.023], [0.186, 0.724, 10.496], [7.449, 6.67, 9.554], [3.994, 1.414, 10.016], [4.733, 4.516, 13.353], [9.582, 4.357, 9.267], [0.354, 4.46, 7.035], [2.3, 8.692, 13.221], [4.675, 0.869, 5.55], [4.265, 4.461, 6.719], [9.565, 0.524, 11.674], [3.661, 10.243, 6.155], [2.602, 5.839, 9.573], [8.454, 5.859, 7.442], [4.464, 7.129, 12.861], [5.608, 1.663, 7.887], [10.351, 2.116, 9.777], [6.298, 7.531, 7.139], [9.487, 4.509, 19.719], [5.884, 0.922, 23.436], [9.42, 7.748, 19.667], [4.446, 0.921, 21.91], [5.274, 4.485, 18.063], [9.701, 4.417, 21.906], [5.558, 9.67, 21.624], [8.329, 4.415, 23.374], [3.032, 6.177, 21.431], [9.696, 0.921, 21.908], [9.464, 9.747, 17.882], [4.443, 7.922, 21.916], [3.03, 9.674, 21.428], [7.031, 9.67, 23.008], [8.29, 2.661, 21.423], [2.71, 6.197, 19.373], [7.034, 6.169, 23.009], [7.034, 2.666, 23.006], [1.403, 2.545, 17.665], [9.388, 2.647, 17.788], [3.072, 7.926, 23.388], [0.249, 4.336, 17.957], [6.808, 9.222, 17.568], [8.284, 6.171, 21.424], [3.006, 9.766, 19.251], [7.889, 9.699, 19.165], [0.632, 7.922, 23.436], [9.459, 0.98, 19.828], [1.781, 6.171, 23.013], [8.104, 2.613, 19.356], [5.567, 2.669, 21.615], [7.026, 1.035, 19.024], [1.436, 9.777, 17.702], [2.915, 2.604, 19.253], [0.317, 2.669, 21.615], [5.89, 4.417, 23.436], [0.223, 0.953, 18.274], [4.038, 9.23, 17.577], [4.063, 6.151, 17.826], [1.783, 2.669, 23.01], [6.572, 3.832, 16.485], [4.182, 4.471, 19.812], [0.31, 6.171, 21.622], [4.2, 7.936, 19.808], [0.308, 9.672, 21.622], [8.04, 6.103, 19.272], [1.779, 9.672, 23.012], [8.324, 7.921, 23.379], [6.906, 4.308, 19.292], [5.453, 7.911, 18.176], [3.074, 0.922, 23.385], [3.039, 2.668, 21.427], [7.611, 5.307, 15.972], [5.559, 6.172, 21.625], [0.637, 4.418, 23.436], [9.695, 7.922, 21.908], [4.45, 4.418, 21.912], [6.288, 6.258, 14.661], [6.894, 7.811, 19.647], [1.711, 8.078, 19.692], [8.28, 9.672, 21.422], [1.71, 4.396, 19.374], [4.178, 2.91, 17.729], [5.884, 7.92, 23.439], [1.659, 0.921, 19.614], [6.602, 6.265, 17.534], [0.632, 0.924, 23.437], [4.142, 0.907, 19.752], [0.33, 8.15, 18.334], [1.133, 6.37, 17.906], [3.078, 4.42, 23.381], [8.324, 0.916, 23.381], [5.818, 0.972, 16.256], [2.747, 7.026, 15.544], [9.05, 5.65, 17.402], [2.215, 0.308, 15.127], [0.836, 4.713, 15.908], [0.146, 6.891, 12.084]]}, "run_times": ["melt and quench of 2 cells with the learned potential PET-MAD, 64 runs (150 atoms): 2,106 to 4,467 s each on 4 vCPUs (AMD EPYC, Intel Xeon).", "r²SCAN relaxation, 127 runs (150 atoms): 109 to 1,030 s each on 16 vCPUs (AMD EPYC, Intel Xeon).", "HSE06 single point, 4 runs (150 atoms): 405 to 669 s each on 16 vCPUs (AMD EPYC, Intel Xeon)."]}